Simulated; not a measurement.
{"formula": "C6H6BBrO2", "space_group": "P-1", "property": "refractive index and optical absorption", "method": {"name": "r²SCAN+rVV10 by independent particles, moved to HSE06's gap, without excitons, local fields, phonons or spin–orbit coupling", "program": "dft", "known_error": "In our tests on three crystals of molecules or rare-gas atoms the refractive index was 6 to 9% too high, partly because their relaxed cells are denser than the measured ones."}, "notes": ["Local fields, which are strong in a molecule or a molecular ion, would lower the index most along its bonds, and can halve the birefringence, though they hardly changed a carbonate's.", "The onsets rest on HSE06's gap, which is too narrow in such crystals, and leave out excitons, which lower a real edge and so take back much of that error, or reverse it. In our two tests, that gap lay 0.3 and 0.4 eV above the measured edge of absorption.", "Coordinates of k are in the reciprocal axes of the conventional cell.", "The remaining notes are on the crystal's structure and ground state.", "In a crystal of molecules, the gap in r²SCAN+rVV10 was typically 35 to 45% narrower than by G₀W₀ in our tests."], "structure": {"cell": {"a": 4.954, "b": 7.109, "c": 10.614, "alpha": 106.31, "beta": 96.27, "gamma": 99.84}, "sites": [["C", "2i", 0.0216, 0.1464, 0.1857], ["C", "2i", 0.0499, 0.8608, 0.3178], ["C", "2i", 0.1911, 0.1576, 0.7686], ["C", "2i", 0.2024, 0.0138, 0.8336], ["C", "2i", 0.26, 0.1593, 0.2744], ["C", "2i", 0.276, 0.0181, 0.3408], ["H", "2i", 0.2339, 0.5741, 0.9909], ["H", "2i", 0.3671, 0.2799, 0.784], ["H", "2i", 0.4108, 0.3701, 0.1], ["H", "2i", 0.391, 0.0282, 0.9011], ["H", "2i", 0.463, 0.0306, 0.4081], ["H", "2i", 0.438, 0.2825, 0.2939], ["B", "2i", 0.005, 0.3047, 0.1109], ["O", "2i", 0.2383, 0.4169, 0.0875], ["O", "2i", 0.2475, 0.6655, 0.9359], ["Br", "2i", 0.0732, 0.6639, 0.4063]], "relaxed_in": "r²SCAN+rVV10", "starting_structure": "a measured one from the Crystallography Open Database"}, "values": {"refractive_index_at_long_wavelengths": 1.77, "electronic_permittivity": 3.15, "refractive_index_at_589_nm": 1.82, "refractive_index_at_589_nm_by_polarisation": {"at 47° from c": 1.54, "at 33° from a": 1.85, "at 29° from b": 2.04}, "birefringence_at_long_wavelengths": 0.449, "birefringence_at_589_nm": 0.505, "abbe_number": 22, "onset_of_direct_absorption_at_1_per_μm_eV": 4.7, "onset_above_band_gap_eV": 0.16, "onset_of_direct_absorption_at_10_per_μm_eV": 4.77, "direct_absorption_at_589_nm_per_μm": 0, "efficiency_of_an_ideal_solar_cell_0.5_μm_thick_by_direct_absorption_percent": 0.0}, "ground_state": {"method": "r²SCAN+rVV10", "program": "dft", "energy_above_hull_meV_per_atom": 182, "magnetic_order": "none"}, "notes_on_the_results": {"notes": ["Every transition is moved up by 0.72 eV, which makes the least direct gap 4.57 eV, as in HSE06. The band gap in HSE06 is 4.54 eV, and without phonons nothing is absorbed between the two.", "The transition across r²SCAN+rVV10's least direct gap, at the zone-boundary point k = (0.5, 0, −0.5), is forbidden or nearly so: its Kane energy 2|p|²/m is under 0.01 eV. The first transition at that point whose mean Kane energy is 1 eV or more lies 0.19 eV higher.", "Some polarisation reaches 1 per μm at 4.65 eV, and at 4.77 eV all of them do, a spread of 0.12 eV. The first polarisation lies at 37° from a and the last at 44° from c, 87° apart.", "Up to 12 eV, the mean ε₂, smoothed by 0.1 eV, has 5 peaks, of which the lowest in energy and the most prominent are 5.3 at 5.1 eV, 3.5 at 5.9 eV, 1.5 at 7.7 eV and 2.1 at 8.9 eV.", "The remaining notes are on the crystal's structure and ground state.", "Its volume ends 7% smaller than in the measured structure from which it began. The calculation leaves out thermal and zero-point expansion."]}, "run_times": {"this_property": ["HSE06 single point with band energies (32 atoms, 24 k-points, bands at 7 k-points): 30 s on 16 vCPUs (Intel Xeon).", "r²SCAN+rVV10 single point with independent-particle optics (32 atoms, 64 k-points, 134 bands, k·p interpolation between the k-points): 54 s on 16 vCPUs (Intel Xeon).", "r²SCAN+rVV10 single point with independent-particle optics (32 atoms, 64 k-points, 1 k-point for the optics, 51 empty bands): 39 s on 16 vCPUs (AMD EPYC).", "Together these used 33 vCPU-minutes."]}}